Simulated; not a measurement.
{"formula": "Ba5Zn", "space_group": "C2/m", "property": "magnetic ground state among collinear orders", "method": {"name": "r²SCAN", "program": "dft", "known_error": "On metals with no moment on V to Ni or in an f shell in our tests, it told rightly whether a magnet has a net moment or is an antiferromagnet in 4 of 7, gave moments to 7 of 18 that have no magnetic order, and made weak magnets' moments several times too large. Its competing phases and elements may have used any of our builds. Put on one zero, their energies agreed within 0.13 meV per atom in nine of ten, but about one magnetic run in fifty ended in another state."}, "notes": ["The moments are spins alone, and a site's is that within a sphere whose radius is about 0.4 of its atom's shortest bond.", "A label such as Ba1 counts that element's sites, in the structure's order.", "The polarisation is averaged over about 0.1 eV.", "r²SCAN can give a metal moments that are too large, or that the real one lacks, and can choose the wrong order."], "caution": "Some of these results are doubtful; see the notes after them.", "structure": {"cell": {"a": 15.238, "b": 4.314, "c": 10.99, "beta": 115.03}, "sites": [["Ba", "2a", 0, 0, 0], ["Ba", "4i", 0.3344, 0, 0.2287], ["Ba", "4i", 0.3774, 0, 0.6191], ["Zn", "2c", 0, 0, 0.5]], "relaxed_in": "r²SCAN", "starting_structure": "a calculated one from the Alexandria database"}, "values": {"magnetic_order": "ferromagnetic", "kind_of_order_is_decided_in_this_method": true, "net_moment_μB_per_formula_unit": 0.48, "magnetisation_T": 0.017, "site_moments_μB": {"Ba1": 0.24, "Zn": 0.07}, "spin_polarisation_at_fermi_level_percent": 1, "list_of_orders": [{"order": "parallel spins", "energy_meV_per_magnetic_atom": 0}, {"order": "spins opposed in none of the Ba1–Ba1 pairs at 7.91 Å and half at 10.61 Å", "energy_meV_per_magnetic_atom": 6.4}, {"order": "spins opposed in all of the Ba1–Ba1 pairs at 7.91 Å and none at 10.61 Å", "energy_meV_per_magnetic_atom": 90}, {"order": "no moments", "energy_meV_per_magnetic_atom": 126}]}, "ground_state": {"method": "r²SCAN", "program": "dft", "energy_above_hull_meV_per_atom": 24}, "notes_on_the_results": {"notes": ["By their coarse meshes of k-points, the list's energies can be several meV off.", "The crystal lies 24 meV per atom above another structure of this formula, one from Alexandria in space group P4/mmm.", "This is the lowest state found from seven collinear starts. The list's distances and energies, per magnetic atom, are from rougher runs with fewer k-points, on the structure relaxed from parallel spins. With the two compared states relaxed and with the full k-points, the best other state of short period (spins opposed in all of the pairs at 7.91 Å and none at 10.61 Å) lies 8.3 meV per magnetic atom higher. An order that turns over less often, as with two layers up and two down, or unevenly, as with one spin in four, lies closer to parallel spins, at +5.7 meV per magnetic atom with the full k-points, but isn't counted as the best other state. The atoms that count as magnetic here are 1/5 of the Ba."]}}